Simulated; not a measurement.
{"fragment": "Ti(CH3CH(CH3)O)4", "formula": "TiC12H28O4", "covered_by": "N(CH3)2*, 6 in the cell, or 3.3 a nm²", "face": "C54-TiSi₂(111)", "about": "Part of a network of reactions for the thermal atomic layer deposition of TiSi2 on itself. The slab was cut from the crystal at rev-vdW-DF2's lattice (a = 4.805, b = 8.267, c = 8.541 Å), and is 6.9 Å thick, with its lowest 42% of atoms held and Si outermost. In rev-vdW-DF2 it had the lowest surface energy of 26 endings of 9 low-index faces that aren't polar, each in its smallest cell, at chemical potentials midway between those of the film's equilibria with its two neighbouring solids. In rev-vdW-DF2's tests of this slab with Cl, CO and an adatom, a finer k-mesh than the energies' moved an energy of adsorption by up to 0.01 eV (1.1%), a wider cell (where the site was the same) by 0.006 eV (0.5%), and more held layers by 0.04 eV (3.5%), where the percentages are of those energies' mean size. The film is taken to be this form of the crystal, though it may grow in another, or be amorphous.", "method": "Plane-wave PAW DFT in our DFT code. rev-vdW-DF2 made the structures and vibrations, from starts that learned potentials proposed, and r²SCAN+rVV10, optB88-vdW and RPBE are single points on those structures. optB88-vdW is close kin to rev-vdW-DF2, so their agreement shows little. RPBE has no dispersion, so it binds large fragments too weakly, to the slab and to each other. A star marks what is adsorbed. Energies are electronic, with no zero-point energy unless they say so. PET-MAD ran with D3 dispersion. The slab is Ti32Si64, with its lowest 40 atoms held, in a cell of 1.82 nm² by 30 Å, with a dipole correction. Its k-mesh is 2×2 shifted for structures and 2×2 shifted for energies, which are extrapolated from a Gaussian smearing of 0.2 eV. Each energy had a search for lower electronic states. rev-vdW-DF2's also tested for a magnet, and the other methods have spin only where it found one. In a bond or a structure the slab's atoms are marked (s) and the layer's (l), and z is from the slab's highest atom under the layer alone. Atoms count as bonded within 1.22 times the sum of their covalent radii plus 0.1 Å, and hollows of different stacking aren't told apart. Wavenumbers are with the slab held still, so by the reduced mass the stretch of a bond to one of its atoms is too low, by up to about half where that atom is much the lighter. The layer is held still too, so the stretch of a heavy atom's bond to one of its light atoms can be several times too low. The layer's copies are spectators, and whatever the equation names is added to them. Every structure has that same count, which stay whole on the slab but are arranged anew, and its energy is taken against the layer alone, as its own search arranged it, which needn't be the lowest way. What is added can squeeze the spectators into the rest of a small cell, which can cost more than on a wide face at this coverage. Only a metal atom that is added, bare or in a complex, may bond to spectators, and not if one of its ligands is their like. Any other bond to one counts as another species, and so as another step. Whether such a layer would form, or last at a process's temperature, isn't tested here.", "the_layer_alone_in_rev-vdW-DF2": {"copies_by_their_bonds": {"N to 1 Si and 1 Ti": 5, "N to 1 Si": 1}}, "known_errors": ["Against 9 binding energies of H, O and small molecules on Ru, Rh and Ir, derived from measurements, the mean absolute error was 0.33 eV (29% of the mean size) in rev-vdW-DF2, 0.49 (43%) in r²SCAN+rVV10, 0.33 (29%) in optB88-vdW and 0.29 (25%) in RPBE. In rev-vdW-DF2, all of them were too strong. RPBE's error is mostly that of NH₃ and two alkanes, which it binds too weakly or not at all. In rev-vdW-DF2, 7 differences between them of over 0.2 eV (0.61 on average) were 25% off, and 100% had the right sign. So rev-vdW-DF2 missed our pass mark (0.2 eV and 25%, with differences under 50% off and 85% right in sign). Trends between faces are barely tested. No measured case had a halogen, a precursor or a large ligand, or was on Mo or a compound.", "In all 26 whole reactions that were checked against tabulated enthalpies (of metal halides, carbonyls and RuO₄), all four methods put the way from the gaseous precursor to the film too far uphill, by a mean 1.6 to 1.9 eV a molecule (47% to 57% of the mean size). Their spread doesn't show this error, and how it's shared among the steps is unknown.", "That check is of clean faces. Among spectators only two values were checked, water's binding among O on Ru and CO's barrier to burning among O on Rh (with 0.44 of a layer, against the measured 0.5), and the mean absolute error was 0.18 eV (20% of the mean size) in rev-vdW-DF2, 0.33 (37%) in r²SCAN+rVV10, 0.18 (21%) in optB88-vdW and 0.27 (30%) in RPBE. These are too few for a pass.", "A lower arrangement may exist. A fragment that is no step's reactant has seldom had such a start.", "Of 161 random states and tops on covered faces, a search twice as long from another seed found one lower by over 0.1 eV for 29 (18%), by 1.12 eV at most, and only a higher one for 25. It found one for 1 of the 2 that had none.", "In 14 random cases with no spin in the narrower cells, VASP's r²SCAN+rVV10 gave the saddles' heights over their two ends within 0.008 eV of this program's on average (1.0% of their mean size), and 0.04 eV at worst."], "search": "The learned potential PET-MAD relaxed 56 starts, and then 72 changes to the lowest. The starts brought the free molecule down onto the layer or into a hole in it, or took its poses from the clean face, so a lower form may lie behind a barrier. One more had DFT's state on the clean face, held while the spectators settled. Some were set aside, as one of the slab's atoms left its site (1 start). Another learned potential relaxed the lowest again. DFT relaxed 5 of the proposed structures.", "reaction": "Ti(CH3CH(CH3)O)4(g) → Ti(CH3CH(CH3)O)4*", "its_energy_eV": {"covered": {"rev-vdW-DF2": -0.86, "r²SCAN+rVV10": -0.89, "optB88-vdW": -1.19, "RPBE": 0.45, "range": "1.64 eV, 194% of their mean size (0.33 eV without RPBE)", "signs": "differ, but only by RPBE's"}, "clean": {"rev-vdW-DF2": -1.92, "r²SCAN+rVV10": -2.08, "optB88-vdW": -2.16, "RPBE": 0.31}}, "rise_from_the_clean_face_eV": {"rev-vdW-DF2": 1.07, "r²SCAN+rVV10": 1.19, "optB88-vdW": 0.97, "RPBE": 0.14, "range": "1.05 eV, 125% of their mean size (0.22 eV without RPBE)", "signs": "agree"}, "in_rev-vdW-DF2": {"bonded": "it lies clear of the slab", "bonded_on_the_clean_face": "Ti to 2 Si and 1 Ti; O to 1 Si (×2)", "bonds_to_the_slab_Å": "none, and the nearest contact is 2.97 Å", "own_bonds_Å": {"C2–C6": 1.52, "C6–C8": 1.52, "Ti1–O12": 1.82, "C6–O12": 1.42, "C13–C17": 1.53, "C17–C19": 1.52, "Ti1–O23": 1.82, "C17–O23": 1.42, "C24–C28": 1.52, "C28–C30": 1.52, "Ti1–O34": 1.8, "C28–O34": 1.42, "C35–C39": 1.53, "C39–C41": 1.52, "Ti1–O45": 1.81, "C39–O45": 1.42}, "bader_charge_e": -0.05, "bader_charges_e": {"Ti1": 2.17, "C2": 0.03, "C6": 0.53, "C8": 0.03, "O12": -1.09, "C13": 0.02, "C17": 0.54, "C19": 0.02, "O23": -1.1, "C24": 0.01, "C28": 0.53, "C30": 0.03, "O34": -1.11, "C35": 0.03, "C39": 0.55, "C41": 0.02, "O45": -1.12}, "work_function_eV": {"the_layer_alone": 3.26, "with_it": 3.47}, "wavenumbers_cm-1": "21i 22 29 32 33 40 42 45 51 56 60 64 65 67 70 76 80 87 150 158 171 194 216 222 233 233 238 256 267 271 279 289 332 335 350 390 412 416 424 439 458 463 471 554 607 610 634 837 840 842 843 897 899 901 902 911 913 913 916 973 984 994 1005 1101 1105 1113 1115 1115 1116 1117 1137 1145 1147 1149 1158 1299 1306 1309 1313 1313 1313 1316 1317 1337 1340 1342 1343 1354 1357 1359 1361 1421 1422 1424 1425 1426 1427 1429 1432 1434 1435 1437 1439 1448 1449 1451 1457 2843 2861 2877 2881 2918 2927 2931 2933 2936 2937 2941 2946 2988 2996 2998 3000 3002 3004 3005 3008 3011 3015 3015 3015 3016 3019 3020 3022", "to_the_nearest_spectators_Å": ["H33–H(l) 2.44", "H44–H(l) 2.49", "H26–H(l) 2.61"], "structure_Å": "Ti1 0.00 0.00 5.58; C2 0.32 3.18 7.57; H3 -0.38 3.02 8.41; H4 -0.26 3.32 6.65; H5 0.90 4.10 7.77; C6 1.25 1.98 7.43; H7 1.95 2.16 6.59; C8 2.06 1.72 8.70; H9 2.71 0.84 8.57; H10 1.38 1.52 9.54; H11 2.68 2.59 8.95; O12 0.48 0.81 7.14; C13 3.00 -1.76 6.26; H14 3.41 -0.83 6.69; H15 3.78 -2.53 6.30; H16 2.15 -2.08 6.88; C17 2.57 -1.51 4.82; H18 2.16 -2.46 4.41; C19 3.72 -1.04 3.94; H20 4.52 -1.80 3.91; H21 4.14 -0.11 4.35; H22 3.38 -0.85 2.91; O23 1.53 -0.54 4.77; C24 0.55 2.71 3.23; H25 0.87 3.30 4.11; H26 0.56 3.37 2.35; H27 1.28 1.91 3.07; C28 -0.84 2.14 3.45; H29 -1.15 1.61 2.52; C30 -1.88 3.21 3.74; H31 -2.86 2.75 3.93; H32 -1.59 3.81 4.62; H33 -1.98 3.88 2.87; O34 -0.82 1.19 4.50; C35 -1.83 -3.58 5.30; H36 -2.72 -4.23 5.27; H37 -1.06 -4.06 5.92; H38 -1.44 -3.46 4.28; C39 -2.20 -2.21 5.88; H40 -2.60 -2.35 6.90; C41 -3.23 -1.48 5.03; H42 -4.16 -2.07 4.96; H43 -3.46 -0.50 5.46; H44 -2.84 -1.33 4.01; O45 -1.02 -1.43 6.01; H(l) -4.10 4.90 2.21; H(l) -3.99 -1.86 1.86; H(l) -0.50 5.54 1.35"}, "notes": ["Ti(CH3CH(CH3)O)4* is bound differently on the clean face (Ti to 2 Si and 1 Ti; O to 1 Si (×2)), so the two faces' values are of unlike states."], "run_times": ["a search for a fragment's layers with the learned potential PET-MAD (222 atoms): 10,465 s on 16 vCPUs (Intel Xeon).", "anneals by molecular dynamics, and relaxations with a learned potential, and not DFT (150 atoms): 163 s on one shared H100.", "relaxations with a learned potential, and not DFT, 2 runs (150 to 195 atoms): 2 to 3 s each on one shared H100.", "rev-vdW-DF2 relaxation of a slab in our DFT code, 9 runs (150 to 195 atoms): 126 to 1,521 s each on 16 vCPUs (AMD EPYC, Intel Xeon).", "rev-vdW-DF2 single point on a slab in our DFT code, with a search for lower electronic states, 4 runs (150 to 195 atoms): 87 to 370 s each on 16 vCPUs (AMD EPYC, Intel Xeon).", "a search for a fragment's poses with the learned potential PET-MAD (141 atoms): 2,427 s on 16 vCPUs (Intel Xeon).", "a search for a fragment's poses among spectators with the learned potential PET-MAD (195 atoms): 1,941 s on 16 vCPUs (Intel Xeon).", "a search for spectators' places around a held fragment with the learned potential PET-MAD (195 atoms): 448 s on 16 vCPUs (Intel Xeon).", "r²SCAN+rVV10 single point on a slab in our DFT code, with a search for lower electronic states, 2 runs (150 to 195 atoms): 143 to 499 s each on 16 vCPUs (AMD EPYC, Intel Xeon).", "optB88-vdW single point on a slab in our DFT code, with a search for lower electronic states, 2 runs (150 to 195 atoms): 75 to 191 s each on 16 vCPUs (AMD EPYC, Intel Xeon).", "RPBE single point on a slab in our DFT code, with a search for lower electronic states, 2 runs (150 to 195 atoms): 43 to 99 s each on 16 vCPUs (AMD EPYC, Intel Xeon).", "rev-vdW-DF2 force constants of an adsorbate by finite differences in our DFT code, 8 runs (195 atoms): 978 to 3,140 s each on 16 vCPUs (AMD EPYC, Intel Xeon)."]}